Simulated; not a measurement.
{"formula": "La4PTeS2", "space_group": "P2/m", "property": "optical response and colour of a metal", "method": {"name": "r²SCAN+rVV10", "program": "dft", "known_error": "In our tests on 21 metals, its reflectance near 633 nm missed the measured one by 4 percentage points in the median, but by 19 to 28 in copper, TiN and AuAl₂, and in an earlier test by 38 in VN."}, "notes": ["The spectrum is that of independent particles, without local fields or spin–orbit coupling. The free electrons' damping isn't calculated, but taken as 0.1 eV. The transitions between bands are smeared by 0.1 eV, and their lifetimes, which would smooth peaks and dips, are left out.", "A reflectance is a flat surface's at normal incidence, and the colour is that of its mirror reflection in daylight. They and ε are means over polarisations. The film is free-standing and has that mean ε, and the sunlight is AM1.5G. The sphere is far smaller than the wavelength, and a value for a range is a mean over photon energy. The dip is the lowest clear local minimum from 390 to 750 nm, and its place is only rough.", "r²SCAN+rVV10 misplaces the f levels of La, so the transitions from or to them are unreliable.", "The lowest plasmon is taken as the first energy at which ε₁ rises through zero with an ε₂ under 2, or under 5 if that zero is sharp. The strongest peak of energy loss can lie far higher."], "values": {"unscreened_plasma_energy_of_free_electrons_eV": 3.26, "least_unscreened_plasma_energy_over_polarisations_eV": 2.64, "polarisation_of_plasmon_and_onset": "in the direction in which the crystal conducts best", "lowest_plasmon_eV": 1.82, "interband_onset_eV": null, "width_of_clear_window_above_plasmon_eV": 0.0, "reflectance_percent": {"450 nm": 22, "550 nm": 15, "633 nm": 10, "650 nm": 13}, "permittivity_at_633_nm": {"ε1": 1.3, "ε2": 1.9}, "dip_in_reflectance": {"wavelength_nm": 610, "reflectance_percent": 9}, "interband_ε2": {"0.5 eV": 39, "0.75 eV": 27, "1 eV": 12, "1.25 eV": 5.7, "1.5 eV": 2.9, "2 eV": 1.7, "3 eV": 4.4, "5 eV": 7.0}, "colour_CIELAB": {"L*": 46, "a*": -7, "b*": -15, "C*": 16}, "sunlight_absorbed_by_an_opaque_piece_percent": 55, "daylight_through_a_10_nm_film_percent": 76, "width_of_hyperbolic_range_eV": 0.0, "absorption_of_a_small_sphere_in_water_um2_per_um3": {"400 to 700 nm": 14, "700 to 1350 nm": 25}, "mean_interband_ε2_from_800_to_2500_nm": 15}, "structure": {"cell": {"a": 7.373, "b": 4.26, "c": 7.528, "beta": 109.21}, "sites": [["La", "2m", 0.2698, 0, 0.7766], ["La", "2n", 0.2554, 0.5, 0.2335], ["P", "1a", 0, 0, 0], ["Te", "1f", 0, 0.5, 0.5], ["S", "1e", 0.5, 0.5, 0], ["S", "1g", 0.5, 0, 0.5]], "relaxed_in": "r²SCAN+rVV10", "starting_structure": "a calculated one from the Alexandria database"}, "ground_state": {"method": "r²SCAN+rVV10", "program": "dft", "energy_above_hull_meV_per_atom": 43, "magnetic_order": "none"}, "notes_on_the_results": {"notes": ["The free electrons' plasma energy is 3.26 eV (3.6 along b, 3.5 at 7° from a and 2.6 nearly perpendicular to the ab plane). The plasmon is given for light polarised in the direction in which the crystal conducts best. With the transitions between bands, the lowest plasmon lies at 1.82 eV, where that polarisation's ε₁ rises through zero and ε₂, with the free electrons' part, is 1.6.", "Up to 8 eV, the mean ε₂ of the transitions between bands has a local peak of 8.3 at 5.4 eV. For light polarised in the direction in which the crystal conducts best, the ε₂ of the transitions between bands is already over 1 at 0.3 eV, the lowest energy that is looked at, so no onset is given. It is over 1 at the plasmon, so no clear window, in which it would stay under 1, opens there.", "At 633 nm, depending on the polarisation, the reflectance runs from 8 to 12%, a contrast of 4 points.", "Between 0.5 and 5 eV, a small sphere of it in water absorbs with its most prominent peak at 1.58 eV, where its cross-section for each volume is 67 μm² per μm³ and ε is −3.2 + 1.8i for the polarisation that absorbs most. The sphere's plasmon needs ε₁ near −3.5 and a small ε₂.", "From 6.73 eV to 6.98 eV, ε₁ is negative for one polarisation and positive for another, and that is the widest of several such stretches. But to count as hyperbolic it has to be larger in size than ε₂ in both, and no such range is 0.05 eV wide. Within that stretch it comes nearest at 6.89 eV, where ε is −0.78 + 7.5i along b and 0.93 + 8.1i at 48° from c."]}, "run_times": {"this_property": ["r²SCAN+rVV10 single point with independent-particle optics (8 atoms, 250 k-points, 150 bands, k·p interpolation between the k-points): 46 s on 16 vCPUs (AMD EPYC)."]}}